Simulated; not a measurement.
{"formula": "SrAgZn2Sn", "space_group": "Imm2", "property": "Mössbauer parameters", "of": {"nucleus": "119Sn"}, "method": {"name": "r²SCAN", "program": "dft", "known_error": "In our tests its isomer shifts missed 27 measured ones by 0.12 mm/s on average, and its splittings were typically a quarter off, and too large for tin(II)."}, "notes": ["The parameters are for atoms at rest. Velocities are for the γ ray of 23.87 keV. The splitting has the sign of eQVzz, for the excited level's tabulated quadrupole moment Q of −132 mb (Stone, IAEA, INDC(NDS)-0833, 2021).", "The isomer shift is against CaSnO₃ or SnO₂, from the density at the nucleus by a straight line that is fitted to the measured shifts of 27 sites. How well it ranks similar crystals hasn't been tested.", "Spin–orbit coupling is left out, which can move the gradients at and beside Sn. In our tests it moved some heavy elements' by next to nothing, and Bi's in Bi₂Se₃ by over half."], "values": {"sites": {"Sn": {"isomer_shift_mm_per_s": 1.93, "quadrupole_splitting_mm_per_s": -0.79, "Vzz_1e21_V_per_m2": 9.53, "asymmetry": 0.18, "Vzz_axis": "along c (towards a neighbouring Zn)"}}}, "structure": {"cell": {"a": 4.539, "b": 4.607, "c": 10.913}, "sites": [["Sr", "2a", 0, 0, 0], ["Ag", "2b", 0, 0.5, 0.2425], ["Zn", "2a", 0, 0, 0.6252], ["Zn", "2b", 0, 0.5, 0.7392], ["Sn", "2a", 0, 0, 0.3804]], "relaxed_in": "r²SCAN", "starting_structure": "a calculated one from the Alexandria database"}, "ground_state": {"method": "r²SCAN", "program": "dft", "energy_above_hull_meV_per_atom": 78, "magnetic_order": "none"}, "notes_on_the_results": {"notes": ["By Löwdin's projections, Sn's valence shell holds 1.52 s and 3.58 p electrons, of which the p orbital along the axis of Vzz holds 1.11 electrons, and the two across it 1.23 each on average. These counts move charge from anions to cations, so they compare only between sites with like neighbours, and to about 0.03 electron. In our tests an imbalance of under 0.2 electron followed the gradient poorly. In a few test crystals an s electron was worth about +3.6 mm/s of shift, and a p electron −0.4."]}, "run_times": {"this_property": ["r²SCAN single point with electric field gradients (5 atoms, 3,888 k-points): 25 s on 16 vCPUs (AMD EPYC).", "r²SCAN single point with electric field gradients (5 atoms, 1,600 k-points): 43 s on 4 vCPUs (AMD EPYC).", "r²SCAN single point (5 atoms, 864 k-points): 39 s on 4 vCPUs (AMD EPYC).", "Together these used 12 vCPU-minutes."]}}